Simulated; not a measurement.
{"formula": "Zr2Cr3Mn", "space_group": "C2/m", "property": "surface energy and work function", "of": {"face": "(1 1 0)", "termination": "half a plane of Cr, with Zr at 0.53 Å beneath it as cut"}, "method": {"name": "r²SCAN on a slab", "program": "dft", "known_error": "In our r²SCAN tests on four faces of Fe and Ni, work functions were 0.25 to 1.0 eV too low, and Fe's mean surface energy matched measurement; other magnets' are untested."}, "notes": ["The slab was started in the crystal's magnetic order, and no other was tried at the face.", "The surface stress is rough: in our test on one face of a metal, it went from 0.8 to 1.9 N/m with the mesh and the thickness.", "The moments are sizes, for each element's outermost atoms, however deep those lie. Each is within a sphere whose radius is about 0.4 of its atom's shortest bond, so a change in that bond at the face changes the value by that alone.", "The cut leaves half of one plane on each side, and a face that ends in a whole plane can have very different values.", "The cut breaks 29.9 Zr–Cr (2.94 to 3.12 Å), 12.8 Zr–Zr (3.18 to 3.20 Å), 8.5 Cr–Cr (2.57 to 2.69 Å), 8.5 Zr–Mn (3.12 Å) and 4.3 Cr–Mn (2.57 Å) bonds per nm², for the two new faces together.", "The slab is bare and stoichiometric. A learned potential (PET-OMat) chose its cut and starting positions, from which r²SCAN relaxed it. A reconstruction may have been missed, and no other thickness was tried.", "The remaining notes are on the crystal's structure and ground state.", "r²SCAN puts the magnetic metals Cr, Fe and Co too low in energy beside many of their compounds, so one that has been made can seem unstable, most of all where that element is among its competing phases.", "r²SCAN can give a metal moments that are too large, or that the real one lacks, and can choose the wrong order.", "r²SCAN's large moments on Cr made several metals' volumes over 5% too large in our tests."], "structure": {"cell": {"a": 8.769, "b": 5.373, "c": 5.32, "beta": 127.34}, "sites": [["Zr", "4i", 0.3749, 0, 0.6242], ["Cr", "2a", 0, 0, 0], ["Cr", "4e", 0.25, 0.25, 0], ["Mn", "2c", 0, 0, 0.5]], "relaxed_in": "r²SCAN", "starting_structure": "a calculated one from the Alexandria database", "slab": {"atoms": 36, "thickness_A": 12.8, "surface_cell": {"a": 5.32, "b": 8.8, "gamma": 90.0}}}, "values": {"surface_energy_J_per_m2": 2.27, "work_function_eV": 3.18, "tensile_surface_stress_averaged_over_directions_N_per_m": 0.5, "outer_atoms_move_out_from_slab_middle_A": {"Cr": -0.01}, "moment_within_spheres_of_topmost_atoms_μB": {"Cr": 3.55, "Mn": 3.3}, "their_moment_within_spheres_in_the_crystal_μB": {"Cr": 2.7, "Mn": 3.11}}, "ground_state": {"method": "r²SCAN", "program": "dft", "energy_above_hull_meV_per_atom": 76, "magnetic_order": "ferrimagnetic"}, "notes_on_the_results": {"notes": ["Another cut of this face gives 2.03 J/m², as the mean of its two sides.", "The remaining notes are on the crystal's structure and ground state.", "The crystal's relaxation began in space group R-3m with 6 atoms in the primitive cell, and didn't keep that symmetry."]}, "run_times": {"this_property": ["The learned potential PET-OMat, first guess at the structure, which DFT may not use (6 atoms): 8 s on 4 vCPUs (AMD EPYC).", "The learned potential PET-OMat, screening and relaxations of candidate slabs, 4 runs (at most 96 atoms): from 44 s (1 face) to 3.2 min (12 faces) on 16 vCPUs, summing to 5.5 min.", "r²SCAN relaxation in a fixed cell, 6 runs (spin-polarised, cell with vacuum): from 2.2 min (18 atoms, 64 k-points, 6 steps) to 5.8 min (18 atoms, 56 k-points, 8 steps) on 16 vCPUs (Intel Xeon), summing to 25 min.", "r²SCAN single point, 12 runs (spin-polarised): from 38 s (6 atoms, 1,936 k-points) to 4.9 min (12 atoms, 1,232 k-points) on 16 vCPUs (Intel Xeon), summing to 35 min.", "Together these used 18 vCPU-hours.", "These runs were for 6 cuts of its faces together."]}}